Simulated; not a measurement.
{"material": "amorphous SiO₂/largely crystalline HfO₂ with an oxide layer of 50% Al and 50% Ge", "family": "dipole layers between amorphous silica and largely crystalline hafnia", "design": {"dopant": "Ge", "codopant": "Al", "share": 50}, "added_cations_1e14_per_cm2": {"Al": 3.63, "Ge": 3.63}, "method": "Learned potentials made this structure. NEP89 quenched the two films, and PET-MAD relaxed them, and then, with every mass set to 25 u, melted the middle of the stack at 5000 K, held it at 3200 K for 4.5 ps, cooled it to 1400 K in 9 ps and then to 100 K, and relaxed it. r²SCAN at 500 eV (PAW, Γ point, dipole correction) then relaxed it for up to 12 steps, towards 0.12 eV/Å. Atoms tagged 0 stayed where the potentials put them, and those tagged 2 moved as one body. The undoped stacks' and crystalline oxides' values were calculated beforehand in the DFT code, with the same PAW files. A threshold shift is the vacuum step of a blank, which is the same stack with a layer of HfO₂, less this stack's.", "check_against_measurements": "This method missed its check: for six elements, differences between mean shifts were 0.32 V off, where 0.25 was allowed and predicting no change gives 0.44. That supports a large change's direction, and not its size. The other quantities are unchecked. Measured with Al alone, in other stacks: +40 mV for each 10¹⁴/cm² (Suarez-Segovia et al., IEEE Electron Device Letters), and +0.12 V for 0.56 nm of its oxide (Zheng et al., IEEE Transactions on Electron Devices, 2022). No measured shift was compared for Ge.", "limits": "There is no silicon channel, gate metal or fixed charge, and the layer was put at the interface by hand. The potentials have no explicit long-range electrostatics. PET-MAD's energies favour large dipoles more than r²SCAN's do, so it probably exaggerates differences between layers. The slab's free faces can set its gap. The melt's height is fixed by an assumed volume for each oxide, which the added thickness mostly repeats.", "note": "This is one small glass. Its step scatters from glass to glass by 0.6 to 1.2 V, depending on the layer, so only the mean of many is a prediction. A state's shares are as the DFT code divides it among the atoms, and another division would give other shares.", "zero_of_the_shifts": "The blank only adds HfO₂ to HfO₂, which should shift nothing, yet its vacuum step lies 0.26 ± 0.05 V from that of the stack with no layer, for an unknown cause. So the zero of these shifts is unsure by about that much, and those from the blank were mostly more negative than the measured ones.", "threshold_shift_of_all_cells_V": {"mean": 0.237, "standard_error": 0.084, "cells": 124, "mean_from_the_stack_with_no_layer": 0.502}, "r2SCAN": {"vacuum_step_hafnia_less_silica_eV": -2.125, "slab_gap_eV": 3.794, "highest_filled_state_shares": {"Si": 0.02, "O": 0.96, "Hf": 0.01, "Al": 0.02, "Ge": 0.0}, "lowest_empty_state_shares": {"Si": 0.02, "O": 0.57, "Hf": 0.07, "Al": 0.02, "Ge": 0.32}, "threshold_shift_V": 0.259, "largest_force_left_eV_per_angstrom": 0.079, "dopants": {"Al": {"effective_coordination_number": 4.27, "oxygen_bond_angstrom": 1.808, "share_of_its_oxygens_on_Si": 0.36, "share_of_its_oxygens_on_Hf": 0.36}, "Ge": {"effective_coordination_number": 3.9, "oxygen_bond_angstrom": 1.752, "share_of_its_oxygens_on_Si": 0.31, "share_of_its_oxygens_on_Hf": 0.31}}, "Si_O_Si_bridges": 43, "oxygens_on_one_Si": 10, "O_O_bonds": 0}, "structure_from_the_learned_potentials": {"cell_angstrom": [10.5, 10.5, 29.0], "elements": "Si O O O O Si O Si O O O O O O O O Si O O O O Si Si O Si Si Si Si O O O O O O O O O Si O O O Si Si O O O Si O Si Si Si Si O O Si O O O O O O O Si Si O O Si Si O Si O O O O O O O Hf O O O O O O Hf Hf Hf Hf Hf Hf Hf O O Hf Hf Hf Hf Hf Hf Hf Hf Hf Hf O O O O O Hf O O O Hf O O Hf O O O O O O O O O O O O O Hf O O Hf O O O O O Hf O O O O O O O O Al O Ge O Al O O Ge O Ge O Al Ge O O O Al O O", "tags": "0000011001100101111111111000100010000001101111100111010010010100111111102211121211121211122221211111122122122111212211122212221222112222111221121111111111111111111111", "positions_angstrom": [[9.438, 1.567, 7.486], [3.667, 6.087, 7.646], [10.252, 8.343, 5.866], [7.912, 2.169, 7.639], [0.241, 3.894, 8.767], [1.844, 5.769, 15.062], [7.752, 4.178, 13.263], [0.986, 3.529, 7.394], [6.335, 0.138, 7.401], [6.961, 5.934, 11.69], [5.535, 0.131, 10.654], [3.45, 8.221, 9.169], [4.907, 9.695, 5.509], [1.559, 2.096, 10.844], [9.073, 8.654, 8.365], [2.498, 4.095, 12.274], [1.783, 5.564, 12.156], [9.38, 8.467, 16.016], [0.704, 5.438, 10.949], [3.524, 9.496, 11.971], [1.215, 8.837, 12.771], [6.344, 7.117, 10.819], [7.267, 5.732, 13.296], [3.386, 5.435, 14.921], [10.08, 4.882, 9.903], [6.342, 1.71, 7.756], [2.511, 9.424, 8.579], [1.383, 8.343, 6.069], [1.15, 6.023, 13.593], [2.467, 2.821, 7.516], [5.47, 8.047, 7.449], [5.261, 2.635, 6.94], [6.926, 2.376, 11.533], [9.355, 0.16, 6.706], [1.267, 4.969, 6.72], [10.402, 2.577, 6.63], [9.43, 6.233, 9.106], [3.481, 10.419, 5.921], [10.253, 1.352, 8.88], [1.789, 10.307, 9.671], [5.354, 6.543, 9.664], [2.72, 5.62, 6.399], [5.131, 9.703, 11.908], [9.034, 3.957, 10.817], [5.838, 2.136, 9.235], [5.679, 8.191, 11.824], [2.664, 2.501, 11.983], [7.583, 8.795, 6.12], [6.082, 9.27, 6.585], [5.616, 1.759, 10.776], [2.732, 8.284, 12.696], [9.054, 7.714, 9.646], [2.229, 6.995, 5.635], [10.337, 0.169, 11.307], [9.071, 9.065, 6.777], [2.196, 9.582, 5.35], [2.322, 1.59, 13.348], [1.453, 8.596, 7.675], [3.56, 4.339, 5.733], [7.532, 7.898, 10.098], [3.37, 10.364, 7.561], [10.052, 8.138, 10.839], [4.518, 7.212, 8.458], [3.714, 2.834, 6.419], [9.218, 2.222, 12.934], [10.204, 0.492, 17.619], [10.293, 9.211, 12.046], [8.214, 3.222, 12.047], [4.195, 2.255, 11.453], [0.692, 0.898, 10.15], [5.91, 5.943, 14.076], [3.457, 1.497, 5.49], [0.228, 9.808, 21.623], [3.732, 2.034, 21.831], [0.332, 8.586, 17.96], [7.222, 8.696, 17.982], [5.498, 0.692, 19.902], [7.231, 0.562, 23.212], [5.48, 3.436, 20.038], [7.226, 9.808, 21.625], [4.861, 7.661, 16.211], [1.714, 5.937, 19.461], [1.998, 3.453, 19.939], [5.478, 6.969, 23.643], [7.264, 4.869, 19.497], [3.73, 0.56, 23.21], [8.842, 2.012, 18.303], [7.197, 10.018, 19.516], [2.074, 7.415, 18.126], [1.979, 8.399, 22.108], [8.98, 3.152, 22.127], [8.977, 4.526, 23.597], [1.98, 1.712, 23.647], [8.853, 7.462, 18.031], [5.479, 8.399, 22.107], [0.179, 9.994, 19.495], [2.265, 2.249, 18.156], [5.539, 2.155, 18.486], [5.552, 7.362, 18.128], [3.743, 4.867, 19.543], [3.689, 10.07, 19.493], [7.228, 5.819, 23.222], [3.728, 5.819, 23.221], [5.367, 8.667, 19.81], [8.978, 6.968, 23.643], [5.478, 9.773, 23.574], [9.015, 6.02, 19.703], [1.977, 4.526, 23.596], [5.48, 3.151, 22.128], [3.42, 8.942, 17.766], [5.552, 5.931, 19.735], [8.97, 0.704, 19.828], [0.228, 5.818, 23.22], [2.015, 2.077, 16.2], [3.727, 4.559, 21.642], [0.23, 0.562, 23.21], [7.16, 0.92, 17.997], [1.905, 9.89, 15.65], [6.923, 8.742, 14.806], [0.228, 4.56, 21.641], [5.479, 4.527, 23.596], [7.229, 4.561, 21.641], [2.012, 8.678, 19.957], [0.229, 2.037, 21.832], [8.982, 9.771, 23.576], [1.978, 6.968, 23.641], [3.884, 1.025, 18.058], [3.729, 7.282, 21.826], [0.228, 7.282, 21.824], [8.979, 8.398, 22.108], [8.993, 3.382, 19.95], [3.877, 3.516, 18.055], [1.981, 3.151, 22.127], [8.98, 1.711, 23.649], [7.229, 7.282, 21.825], [7.231, 2.037, 21.833], [0.237, 3.251, 18.004], [7.23, 3.401, 18.096], [0.108, 4.743, 19.557], [5.482, 1.711, 23.65], [1.98, 9.774, 23.576], [3.767, 6.31, 18.128], [8.983, 8.646, 19.843], [3.724, 9.807, 21.622], [4.786, 10.451, 15.668], [9.115, 2.921, 15.972], [7.216, 6.211, 17.843], [8.535, 8.224, 14.45], [1.836, 0.707, 19.459], [6.247, 10.297, 14.741], [3.495, 8.115, 14.177], [3.697, 9.087, 15.893], [2.808, 6.837, 11.912], [10.408, 0.66, 14.919], [1.72, 1.036, 14.882], [1.047, 4.383, 15.448], [8.988, 1.723, 14.579], [7.486, 1.043, 15.088], [4.573, 6.678, 14.78], [10.248, 4.178, 16.501], [9.935, 5.598, 17.462], [1.65, 6.912, 16.213], [9.177, 9.227, 13.174], [0.102, 9.712, 16.376], [8.472, 6.587, 13.907], [5.708, 0.097, 13.112]]}, "structure_after_r2SCAN": {"cell_angstrom": [10.5, 10.5, 29.0], "elements": "Si O O O O Si O Si O O O O O O O O Si O O O O Si Si O Si Si Si Si O O O O O O O O O Si O O O Si Si O O O Si O Si Si Si Si O O Si O O O O O O O Si Si O O Si Si O Si O O O O O O O Hf O O O O O O Hf Hf Hf Hf Hf Hf Hf O O Hf Hf Hf Hf Hf Hf Hf Hf Hf Hf O O O O O Hf O O O Hf O O Hf O O O O O O O O O O O O O Hf O O Hf O O O O O Hf O O O O O O O O Al O Ge O Al O O Ge O Ge O Al Ge O O O Al O O", "tags": "0000011001100101111111111000100010000001101111100111010010010100111111102211121211121211122221211111122122122111212211122212221222112222111221121111111111111111111111", "positions_angstrom": [[9.438, 1.567, 7.486], [3.667, 6.087, 7.646], [10.252, 8.343, 5.866], [7.912, 2.169, 7.639], [0.241, 3.894, 8.767], [1.678, 5.726, 14.935], [7.655, 4.085, 13.201], [0.986, 3.529, 7.394], [6.335, 0.138, 7.401], [6.876, 5.884, 11.67], [5.453, 0.092, 10.548], [3.45, 8.221, 9.169], [4.907, 9.695, 5.509], [1.515, 2.113, 10.793], [9.073, 8.654, 8.365], [2.478, 4.085, 12.22], [1.729, 5.529, 12.073], [9.167, 8.434, 15.857], [0.644, 5.387, 10.904], [3.424, 9.456, 11.847], [1.139, 8.838, 12.757], [6.329, 7.094, 10.794], [7.15, 5.627, 13.261], [3.223, 5.401, 14.824], [10.027, 4.862, 9.862], [6.342, 1.71, 7.756], [2.511, 9.424, 8.579], [1.383, 8.343, 6.069], [1.026, 6.003, 13.464], [2.467, 2.821, 7.516], [5.47, 8.047, 7.449], [5.261, 2.635, 6.94], [6.876, 2.288, 11.494], [9.355, 0.16, 6.706], [1.267, 4.969, 6.72], [10.402, 2.577, 6.63], [9.43, 6.233, 9.106], [3.481, 10.419, 5.921], [10.253, 1.352, 8.88], [1.78, 10.299, 9.672], [5.372, 6.515, 9.626], [2.72, 5.62, 6.399], [5.024, 9.665, 11.791], [8.942, 3.948, 10.739], [5.814, 2.145, 9.215], [5.6, 8.164, 11.755], [2.627, 2.492, 11.919], [7.583, 8.795, 6.12], [6.082, 9.27, 6.585], [5.559, 1.715, 10.727], [2.637, 8.259, 12.591], [9.058, 7.705, 9.63], [2.229, 6.995, 5.635], [10.307, 0.164, 11.287], [9.071, 9.065, 6.777], [2.196, 9.582, 5.35], [2.281, 1.554, 13.257], [1.453, 8.596, 7.675], [3.56, 4.339, 5.733], [7.558, 7.878, 10.152], [3.37, 10.364, 7.561], [10.099, 8.125, 10.779], [4.518, 7.212, 8.458], [3.714, 2.834, 6.419], [9.178, 2.188, 12.799], [9.993, 0.436, 17.418], [10.242, 9.196, 11.988], [8.143, 3.182, 11.953], [4.151, 2.23, 11.398], [0.677, 0.885, 10.135], [5.78, 5.801, 14.032], [3.457, 1.497, 5.49], [-0.031, 9.729, 21.4], [3.473, 1.955, 21.609], [0.119, 8.531, 17.768], [6.98, 8.63, 17.778], [5.257, 0.623, 19.668], [6.972, 0.483, 22.989], [5.224, 3.346, 19.809], [6.968, 9.729, 21.402], [4.703, 7.599, 16.072], [1.463, 5.853, 19.241], [1.75, 3.376, 19.736], [5.22, 6.89, 23.42], [7.026, 4.789, 19.272], [3.471, 0.481, 22.988], [8.596, 1.945, 18.072], [6.957, 9.958, 19.296], [1.85, 7.359, 17.958], [1.72, 8.32, 21.885], [8.721, 3.073, 21.905], [8.719, 4.447, 23.374], [1.722, 1.633, 23.424], [8.614, 7.409, 17.804], [5.221, 8.32, 21.885], [-0.069, 9.932, 19.288], [2.005, 2.179, 17.972], [5.284, 2.079, 18.245], [5.327, 7.287, 17.982], [3.49, 4.782, 19.325], [3.442, 10.014, 19.29], [6.97, 5.74, 22.999], [3.47, 5.74, 22.999], [5.13, 8.598, 19.631], [8.72, 6.889, 23.42], [5.219, 9.694, 23.352], [8.771, 5.951, 19.502], [1.718, 4.447, 23.374], [5.222, 3.072, 21.906], [3.221, 8.868, 17.589], [5.313, 5.839, 19.544], [8.722, 0.639, 19.608], [-0.03, 5.739, 22.998], [1.768, 2.025, 16.023], [3.468, 4.48, 21.42], [-0.029, 0.483, 22.988], [6.924, 0.849, 17.777], [1.763, 9.827, 15.512], [6.739, 8.655, 14.586], [-0.031, 4.481, 21.418], [5.22, 4.448, 23.373], [6.971, 4.482, 21.419], [1.772, 8.603, 19.755], [-0.029, 1.958, 21.609], [8.723, 9.692, 23.353], [1.719, 6.889, 23.418], [3.617, 0.961, 17.862], [3.471, 7.203, 21.603], [-0.031, 7.203, 21.601], [8.721, 8.319, 21.885], [8.74, 3.308, 19.725], [3.612, 3.454, 17.834], [1.722, 3.072, 21.905], [8.721, 1.632, 23.427], [6.97, 7.203, 21.602], [6.972, 1.958, 21.61], [0.002, 3.206, 17.798], [6.982, 3.334, 17.864], [-0.153, 4.686, 19.347], [5.223, 1.632, 23.427], [1.722, 9.694, 23.353], [3.534, 6.252, 17.955], [8.745, 8.577, 19.623], [3.466, 9.728, 21.4], [4.666, 10.388, 15.57], [8.935, 2.839, 15.777], [6.984, 6.144, 17.652], [8.368, 8.16, 14.29], [1.589, 0.631, 19.273], [6.1, 10.228, 14.608], [3.396, 8.075, 14.059], [3.553, 9.032, 15.748], [2.725, 6.815, 11.816], [10.267, 0.56, 14.74], [1.574, 0.951, 14.719], [0.875, 4.339, 15.295], [8.857, 1.634, 14.405], [7.372, 0.943, 14.93], [4.437, 6.612, 14.65], [10.033, 4.126, 16.29], [9.658, 5.535, 17.239], [1.427, 6.876, 16.055], [9.058, 9.156, 13.045], [-0.078, 9.654, 16.186], [8.346, 6.485, 13.886], [5.544, 0.088, 13.002]]}, "run_times": ["melt and quench of 2 cells with the learned potential PET-MAD, 64 runs (166 atoms): 2,075 to 5,449 s each on 4 vCPUs (AMD EPYC, Intel Xeon).", "r²SCAN relaxation, 128 runs (166 atoms): 101 to 726 s each on 16 vCPUs (AMD EPYC, Intel Xeon).", "HSE06 single point, 4 runs (166 atoms): 355 to 490 s each on 16 vCPUs (AMD EPYC)."]}